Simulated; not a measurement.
{"formula": "Ni3Zn2As", "space_group": "R-3m", "property": "electric field gradients and quadrupole couplings", "method": {"name": "r²SCAN", "program": "our DFT code", "known_error": "In our tests on 74 crystals, 83 quadrupole couplings of various elements lay typically 10% from the measured ones, and within 25% four times in five, though small ones can be far off."}, "notes": ["The gradients are for atoms at rest. Vzz is the tensor's principal value of largest size. A coupling is the size of eQVzz/h, for the isotope's tabulated quadrupole moment Q (Stone, IAEA, INDC(NDS)-0833, 2021).", "The gradient at Ni is less sure than the known error says. In our repeats of gradients over 0.3 × 10²¹ V/m² that passed our other checks, our DFT code's and VASP's sizes differed by over a quarter at 17 of 48 sites of Ni and 12 of 44 of Ir, against 4% of all others."], "caution": "Some of these results are doubtful; see the notes after them.", "values": {"sites": {"Ni": {"Vzz_1e21_V_per_m2": 4.62, "asymmetry": 0.42, "isotope": "61Ni", "quadrupole_coupling_size_MHz": 18.1, "highest_NQR_line_MHz": 9.3}, "Zn": {"Vzz_1e21_V_per_m2": -4.39, "asymmetry": 0.0, "isotope": "67Zn", "quadrupole_coupling_size_MHz": 12.9, "highest_NQR_line_MHz": 3.88}, "As": {"Vzz_1e21_V_per_m2": -12.0, "asymmetry": 0.0, "Vzz_axis": "along c", "isotope": "75As", "quadrupole_coupling_size_MHz": 90.4, "highest_NQR_line_MHz": 45.2}}}, "structure": {"cell": {"a": 4.951, "c": 10.648}, "sites": [["Ni", "9d", 0.5, 0, 0.5], ["Zn", "6c", 0, 0, 0.3786], ["As", "3a", 0, 0, 0]], "relaxed_in": "r²SCAN", "starting_structure": "a calculated one from the Alexandria database"}, "ground_state": {"method": "r²SCAN", "program": "our DFT code", "energy_above_hull_meV_per_atom": 108, "magnetic_order": "none"}, "notes_on_the_results": {"notes": ["By Löwdin's projections, As's p orbital along the axis of Vzz holds 1.34 electrons, and the two across it 1.34 each on average. These counts move charge from anions to cations, so they compare only between sites with like neighbours, and to about 0.03 electron. In our tests an imbalance of under 0.2 electron followed the gradient poorly.", "At Ni and Zn, a coarser mesh of k-points may change the gradient by up to a quarter, or by 0.04 × 10²¹ V/m² where it is small."]}, "run_times": {"this_property": ["Our DFT code, r²SCAN single point with electric field gradients (6 atoms, 18×18×18 k-mesh): 18 s on 16 vCPUs (Intel Xeon).", "Our DFT code, r²SCAN single point with electric field gradients (6 atoms, 2,646 k-points): 35 s on 4 vCPUs (Intel Xeon).", "Our DFT code, r²SCAN single point (6 atoms, 11×11×11 k-mesh): 17 s on 4 vCPUs (AMD EPYC).", "Together these used 8.3 vCPU-minutes."]}}